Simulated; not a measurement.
{"material": "amorphous SiO₂/largely crystalline HfO₂ with an oxide layer of 50% Ag and 50% Sn", "family": "dipole layers between amorphous silica and largely crystalline hafnia", "design": {"dopant": "Ag", "codopant": "Sn", "share": 50}, "added_cations_1e14_per_cm2": {"Ag": 3.63, "Sn": 3.63}, "method": "Learned potentials made this structure. NEP89 quenched the two films, and PET-MAD relaxed them, and then, with every mass set to 25 u, melted the middle of the stack at 5000 K, held it at 3200 K for 4.5 ps, cooled it to 1400 K in 9 ps and then to 100 K, and relaxed it. r²SCAN at 500 eV (PAW, Γ point, dipole correction) then relaxed it for up to 12 steps, towards 0.12 eV/Å. Atoms tagged 0 stayed where the potentials put them, and those tagged 2 moved as one body. The undoped stacks' and crystalline oxides' values were calculated beforehand in the DFT code, with the same PAW files. A threshold shift is the vacuum step of a blank, which is the same stack with a layer of HfO₂, less this stack's.", "check_against_measurements": "This method missed its check: for six elements, differences between mean shifts were 0.32 V off, where 0.25 was allowed and predicting no change gives 0.44. That supports a large change's direction, and not its size. The other quantities are unchecked. No measured shift was compared for Ag. No measured shift was compared for Sn.", "limits": "There is no silicon channel, gate metal or fixed charge, and the layer was put at the interface by hand. The potentials have no explicit long-range electrostatics. PET-MAD's energies favour large dipoles more than r²SCAN's do, so it probably exaggerates differences between layers. The slab's free faces can set its gap. The melt's height is fixed by an assumed volume for each oxide, which the added thickness mostly repeats.", "note": "This is one small glass. Its step scatters from glass to glass by 0.6 to 1.2 V, depending on the layer, so only the mean of many is a prediction. A state's shares are as the DFT code divides it among the atoms, and another division would give other shares.", "zero_of_the_shifts": "The blank only adds HfO₂ to HfO₂, which should shift nothing, yet its vacuum step lies 0.26 ± 0.05 V from that of the stack with no layer, for an unknown cause. So the zero of these shifts is unsure by about that much, and those from the blank were mostly more negative than the measured ones.", "threshold_shift_of_all_cells_V": {"mean": -0.548, "standard_error": 0.089, "cells": 108, "mean_from_the_stack_with_no_layer": -0.274}, "r2SCAN": {"vacuum_step_hafnia_less_silica_eV": -1.416, "slab_gap_eV": 2.276, "highest_filled_state_shares": {"O": 0.44, "Si": 0.01, "Hf": 0.01, "Sn": 0.01, "Ag": 0.53}, "lowest_empty_state_shares": {"O": 0.53, "Si": 0.03, "Hf": 0.04, "Sn": 0.18, "Ag": 0.23}, "threshold_shift_V": -0.528, "largest_force_left_eV_per_angstrom": 0.087, "dopants": {"Ag": {"effective_coordination_number": 2.85, "oxygen_bond_angstrom": 2.267, "share_of_its_oxygens_on_Si": 0.36, "share_of_its_oxygens_on_Hf": 0.73}, "Sn": {"effective_coordination_number": 5.13, "oxygen_bond_angstrom": 2.037, "share_of_its_oxygens_on_Si": 0.16, "share_of_its_oxygens_on_Hf": 0.79}}, "Si_O_Si_bridges": 43, "oxygens_on_one_Si": 11, "O_O_bonds": 0}, "structure_from_the_learned_potentials": {"cell_angstrom": [10.5, 10.5, 29.0], "elements": "O O O O O Si Si O Si Si Si Si O O O O O O Si O O O Si O Si Si O Si Si O O O O O O Si O O O O Si O O O O Si Si Si O O O Si Si Si O O O O O O O Si O O O Si O O Si Si O O Hf Hf O Hf Hf O Hf O O O O O Hf O O O O Hf O O Hf Hf Hf Hf Hf O Hf O O Hf Hf O O O O O O O O Hf O O Hf O Hf O O O O O Hf O O Hf O O O O O Hf O O O O Hf O Hf O O O Hf O O Sn O O Ag Sn Ag O O Ag O O Ag O Sn Sn O O", "tags": "111000101010110100111100010011000101110011101011010100111101110001110000212121122211121111122121111122212111222222222221211111122122211121121222111111111111111111", "positions_angstrom": [[5.424, 10.23, 11.56], [1.467, 7.643, 10.013], [10.399, 8.413, 12.504], [3.056, 2.138, 5.352], [9.836, 2.84, 7.645], [6.588, 8.017, 8.602], [9.596, 6.946, 12.335], [6.633, 6.939, 7.398], [2.888, 8.245, 9.477], [5.746, 5.693, 6.91], [5.6, 3.552, 11.419], [9.728, 3.36, 6.091], [9.664, 9.452, 10.272], [4.0, 9.229, 13.58], [7.892, 8.933, 8.447], [1.614, 10.32, 11.149], [4.562, 0.267, 6.52], [6.863, 2.815, 7.585], [6.579, 6.657, 11.492], [1.764, 2.594, 11.959], [6.398, 2.266, 12.065], [6.46, 7.198, 9.969], [1.737, 2.535, 6.186], [1.404, 1.349, 7.262], [3.181, 6.99, 6.765], [0.954, 6.082, 10.09], [0.522, 5.616, 8.594], [4.098, 9.515, 7.386], [0.113, 9.664, 11.538], [5.775, 9.549, 16.409], [2.936, 9.624, 8.538], [5.341, 8.984, 8.275], [10.031, 4.957, 6.216], [10.275, 0.682, 12.232], [1.696, 6.51, 6.364], [0.986, 1.378, 11.262], [3.721, 8.447, 10.838], [9.837, 6.131, 13.656], [3.284, 7.019, 8.4], [5.412, 4.876, 8.271], [4.648, 8.886, 12.113], [0.497, 1.79, 9.779], [9.065, 3.869, 16.606], [1.871, 3.975, 6.954], [4.094, 3.76, 11.966], [6.883, 3.196, 5.99], [2.972, 5.156, 14.933], [2.511, 4.094, 12.064], [3.531, 8.483, 6.263], [2.224, 4.794, 13.485], [0.426, 2.668, 5.23], [5.881, 5.662, 19.059], [5.512, 3.273, 8.385], [0.095, 1.511, 8.218], [10.142, 6.166, 11.009], [5.522, 7.522, 12.35], [1.995, 5.028, 10.821], [8.017, 7.101, 12.043], [6.562, 4.777, 5.861], [7.638, 0.08, 12.793], [7.548, 0.536, 10.176], [8.581, 10.129, 9.276], [9.449, 0.382, 8.12], [4.343, 6.039, 6.185], [8.344, 2.953, 5.383], [6.74, 0.691, 11.627], [5.47, 2.941, 9.925], [4.329, 5.991, 18.498], [0.892, 5.282, 7.056], [4.426, 1.811, 6.143], [4.299, 2.592, 7.566], [5.72, 2.302, 5.295], [7.439, 1.802, 23.34], [9.303, 0.34, 18.395], [2.186, 0.659, 23.759], [0.438, 2.906, 19.657], [3.938, 1.809, 23.339], [2.776, 0.212, 16.175], [7.362, 8.027, 16.329], [2.183, 5.912, 23.767], [0.435, 3.062, 21.761], [9.186, 8.352, 23.709], [5.621, 9.356, 19.793], [5.851, 7.256, 15.368], [3.563, 2.252, 16.28], [5.69, 0.658, 23.763], [2.283, 4.111, 20.112], [0.459, 4.566, 18.368], [9.188, 9.451, 20.114], [5.948, 0.436, 17.869], [5.572, 4.277, 20.091], [0.433, 5.588, 21.952], [3.934, 7.062, 23.337], [0.403, 8.11, 19.694], [9.186, 9.72, 22.23], [2.395, 5.182, 18.26], [7.393, 8.19, 19.641], [2.045, 1.524, 19.76], [7.424, 2.874, 19.644], [6.677, 7.002, 18.138], [9.184, 5.91, 23.77], [0.435, 1.805, 23.34], [5.687, 9.723, 22.234], [1.982, 6.879, 19.34], [5.686, 5.914, 23.766], [2.35, 9.309, 20.049], [3.979, 0.949, 18.265], [0.472, 9.476, 18.188], [7.438, 0.337, 21.942], [5.685, 3.101, 23.714], [9.187, 3.097, 23.722], [2.185, 9.726, 22.231], [2.182, 8.354, 23.703], [0.435, 8.314, 21.75], [7.436, 7.059, 23.339], [0.435, 0.34, 21.944], [9.185, 4.469, 22.248], [7.445, 3.06, 21.761], [5.682, 8.355, 23.709], [7.106, 4.625, 18.38], [3.936, 8.314, 21.751], [5.498, 1.755, 16.336], [3.83, 2.505, 19.724], [9.51, 0.549, 16.238], [9.24, 1.685, 19.935], [4.288, 8.397, 15.502], [7.638, 1.578, 18.029], [7.44, 8.309, 21.753], [3.935, 5.587, 21.954], [4.036, 3.954, 15.201], [3.939, 0.34, 21.947], [5.686, 4.475, 22.244], [2.188, 3.1, 23.714], [6.357, 5.008, 11.553], [9.107, 4.21, 20.046], [3.557, 8.601, 17.71], [0.434, 7.061, 23.336], [3.433, 3.416, 17.926], [4.003, 7.893, 19.571], [9.184, 0.654, 23.76], [5.758, 1.719, 19.751], [7.438, 5.586, 21.953], [2.183, 4.473, 22.243], [3.938, 3.062, 21.757], [9.134, 2.197, 14.336], [2.337, 10.299, 18.158], [1.652, 2.468, 15.33], [9.255, 6.958, 19.403], [9.073, 4.207, 13.735], [8.666, 0.274, 14.42], [0.317, 6.519, 15.605], [8.409, 8.938, 14.914], [7.74, 9.453, 18.005], [2.216, 0.49, 13.992], [0.334, 1.786, 17.926], [5.809, 6.816, 20.291], [6.979, 3.336, 15.876], [8.895, 6.723, 16.697], [10.332, 2.438, 16.046], [9.062, 5.321, 18.101], [3.326, 6.738, 14.907], [1.99, 5.175, 16.272]]}, "structure_after_r2SCAN": {"cell_angstrom": [10.5, 10.5, 29.0], "elements": "O O O O O Si Si O Si Si Si Si O O O O O O Si O O O Si O Si Si O Si Si O O O O O O Si O O O O Si O O O O Si Si Si O O O Si Si Si O O O O O O O Si O O O Si O O Si Si O O Hf Hf O Hf Hf O Hf O O O O O Hf O O O O Hf O O Hf Hf Hf Hf Hf O Hf O O Hf Hf O O O O O O O O Hf O O Hf O Hf O O O O O Hf O O Hf O O O O O Hf O O O O Hf O Hf O O O Hf O O Sn O O Ag Sn Ag O O Ag O O Ag O Sn Sn O O", "tags": "111000101010110100111100010011000101110011101011010100111101110001110000212121122211121111122121111122212111222222222221211111122122211121121222111111111111111111", "positions_angstrom": [[5.504, 10.175, 11.471], [1.491, 7.623, 10.038], [10.546, 8.275, 12.401], [3.056, 2.138, 5.352], [9.836, 2.84, 7.645], [6.588, 8.017, 8.602], [9.679, 6.843, 12.33], [6.633, 6.939, 7.398], [2.904, 8.24, 9.468], [5.746, 5.693, 6.91], [5.656, 3.495, 11.39], [9.728, 3.36, 6.091], [9.74, 9.334, 10.176], [4.118, 9.15, 13.5], [7.892, 8.933, 8.447], [1.698, 10.251, 11.008], [4.562, 0.267, 6.52], [6.863, 2.815, 7.585], [6.659, 6.591, 11.462], [1.784, 2.519, 11.878], [6.438, 2.22, 12.05], [6.52, 7.179, 9.957], [1.737, 2.535, 6.186], [1.404, 1.349, 7.262], [3.181, 6.99, 6.765], [1.002, 6.034, 10.08], [0.522, 5.616, 8.594], [4.098, 9.515, 7.386], [0.263, 9.478, 11.384], [6.205, 9.338, 16.121], [2.936, 9.624, 8.538], [5.341, 8.984, 8.275], [10.031, 4.957, 6.216], [10.353, 0.453, 12.176], [1.696, 6.51, 6.364], [1.021, 1.276, 11.225], [3.786, 8.392, 10.795], [9.96, 6.072, 13.665], [3.284, 7.019, 8.4], [5.412, 4.876, 8.271], [4.749, 8.83, 12.032], [0.467, 1.743, 9.786], [9.554, 3.624, 16.381], [1.871, 3.975, 6.954], [4.13, 3.658, 11.869], [6.883, 3.196, 5.99], [3.202, 5.009, 14.739], [2.559, 4.001, 11.955], [3.531, 8.483, 6.263], [2.307, 4.728, 13.363], [0.426, 2.668, 5.23], [6.352, 5.412, 18.748], [5.512, 3.273, 8.385], [0.095, 1.511, 8.218], [10.207, 6.046, 11.011], [5.608, 7.474, 12.306], [2.071, 4.961, 10.718], [8.102, 7.002, 12.022], [6.562, 4.777, 5.861], [7.598, 0.059, 12.88], [7.672, 0.51, 10.229], [8.629, 10.092, 9.273], [9.449, 0.382, 8.12], [4.343, 6.039, 6.185], [8.344, 2.953, 5.383], [6.804, 0.652, 11.64], [5.537, 2.883, 9.9], [4.794, 5.745, 18.202], [0.892, 5.282, 7.056], [4.426, 1.811, 6.143], [4.299, 2.592, 7.566], [5.72, 2.302, 5.295], [7.925, 1.51, 23.028], [9.776, 0.072, 18.058], [2.672, 0.367, 23.447], [0.9, 2.65, 19.356], [4.424, 1.517, 23.027], [3.208, 0.102, 16.03], [7.77, 7.794, 16.006], [2.669, 5.62, 23.455], [0.922, 2.77, 21.448], [9.672, 8.06, 23.396], [6.11, 9.081, 19.505], [6.18, 7.031, 15.141], [4.01, 2.105, 15.935], [6.177, 0.366, 23.45], [2.778, 3.823, 19.813], [0.918, 4.347, 18.171], [9.667, 9.189, 19.792], [6.43, 0.194, 17.583], [6.012, 4.005, 19.755], [0.92, 5.296, 21.64], [4.42, 6.77, 23.025], [0.884, 7.856, 19.384], [9.673, 9.428, 21.918], [2.861, 4.924, 18.018], [7.879, 7.92, 19.331], [2.523, 1.263, 19.434], [7.94, 2.62, 19.321], [7.107, 6.776, 17.825], [9.67, 5.618, 23.458], [0.921, 1.513, 23.028], [6.173, 9.431, 21.922], [2.466, 6.624, 19.072], [6.172, 5.622, 23.454], [2.812, 9.045, 19.766], [4.527, 0.619, 18.133], [0.959, 9.231, 17.886], [7.924, 0.045, 21.63], [6.171, 2.809, 23.402], [9.673, 2.805, 23.41], [2.671, 9.434, 21.918], [2.669, 8.061, 23.391], [0.921, 8.022, 21.438], [7.923, 6.767, 23.027], [0.921, 0.048, 21.632], [9.672, 4.177, 21.935], [7.931, 2.768, 21.449], [6.168, 8.063, 23.397], [7.609, 4.413, 18.111], [4.423, 8.022, 21.438], [5.906, 1.552, 16.069], [4.368, 2.242, 19.427], [10.026, 0.298, 15.9], [9.72, 1.41, 19.606], [4.642, 8.205, 15.362], [8.129, 1.337, 17.682], [7.927, 8.017, 21.44], [4.421, 5.295, 21.642], [4.326, 3.839, 14.875], [4.425, 0.048, 21.634], [6.172, 4.183, 21.932], [2.674, 2.808, 23.402], [6.392, 4.959, 11.503], [9.585, 3.932, 19.77], [3.99, 8.368, 17.433], [0.92, 6.769, 23.024], [3.91, 3.148, 17.628], [4.491, 7.64, 19.275], [9.671, 0.362, 23.448], [6.306, 1.468, 19.48], [7.924, 5.294, 21.641], [2.669, 4.181, 21.931], [4.424, 2.77, 21.445], [9.538, 2.058, 14.106], [2.787, 10.153, 17.956], [2.078, 2.222, 14.936], [9.729, 6.698, 19.117], [9.403, 4.099, 13.675], [9.08, 0.111, 14.122], [0.853, 6.757, 15.342], [8.796, 8.758, 14.61], [8.203, 9.204, 17.686], [2.556, 0.286, 13.811], [0.81, 1.55, 17.612], [6.309, 6.535, 20.001], [7.471, 3.052, 15.603], [9.362, 6.541, 16.427], [10.802, 2.216, 15.75], [9.555, 5.105, 17.788], [3.534, 6.605, 14.768], [2.273, 4.913, 16.085]]}, "run_times": ["melt and quench of 2 cells with the learned potential PET-MAD, 64 runs (162 atoms): 2,588 to 4,811 s each on 4 vCPUs (AMD EPYC, Intel Xeon).", "r²SCAN relaxation, 127 runs (162 atoms): 123 to 1,212 s each on 16 vCPUs (AMD EPYC, Intel Xeon).", "HSE06 single point, 3 runs (162 atoms): 427 to 565 s each on 16 vCPUs (AMD EPYC)."]}